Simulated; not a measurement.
{"formula": "Mn2FeZn", "space_group": "Pmm2", "property": "magnetic ground state among collinear orders", "method": {"name": "r²SCAN", "program": "dft", "known_error": "On metals of V to Ni other than oxides and halides in our tests, it told rightly whether a magnet has a net moment or is an antiferromagnet in 82 of 96, made strong magnets' net moments 14% too large on average, and gave moments to 13 of 22 that have no magnetic order. Its competing phases and elements may have used any of our builds. Put on one zero, their energies agreed within 0.13 meV per atom in nine of ten, but about one magnetic run in fifty ended in another state."}, "notes": ["The moments are spins alone, and a site's is that within a sphere whose radius is about 0.4 of its atom's shortest bond.", "A label such as Mn1 counts that element's sites, in the structure's order.", "r²SCAN puts the magnetic metals Cr, Fe and Co too low in energy beside many of their compounds, so one that has been made can seem unstable, most of all where that element is among its competing phases.", "Plain r²SCAN's moments in the antiferromagnetic metals that we tested were about right where the measured ones are large, but 1 to 2 μB too high where those are about 2 μB or less. Plain r²SCAN also gives moments, small or large, to many metals that have no magnetic order.", "r²SCAN's large moments on Mn made several metals' volumes over 5% too large in our tests."], "caution": "Some of these results are doubtful; see the notes after them.", "values": {"magnetic_order": "antiferromagnetic", "kind_of_order_is_decided_in_this_method": true, "net_moment_μB_per_formula_unit": 0.0, "site_moments_μB": {"Mn1": [3.62, -3.62], "Mn2": [3.36, -3.36], "Fe": [2.84, -2.84], "Zn": [0.07, -0.07]}, "list_of_orders": [{"order": "the ground state's order (spins opposed in all of the Mn1–Mn2 pairs at 2.59 Å, none of the Fe–Mn2 pairs at 2.61 Å and half of the Fe–Mn1 pairs at 2.85 Å)", "energy_meV_per_magnetic_atom": -187}, {"order": "spins opposed in all of the Mn1–Mn2 pairs at 2.59 Å, none of the Fe–Mn2 pairs at 2.61 Å and all of the Fe–Mn1 pairs at 2.85 Å", "energy_meV_per_magnetic_atom": -164}, {"order": "spins opposed in all of the Mn1–Mn2 pairs at 2.59 Å, all of the Fe–Mn2 pairs at 2.61 Å and none of the Fe–Mn1 pairs at 2.85 Å", "energy_meV_per_magnetic_atom": -73}, {"order": "parallel spins", "energy_meV_per_magnetic_atom": 0}, {"order": "Fe opposed to Mn (spins opposed in none of the Mn1–Mn2 pairs at 2.59 Å, all of the Fe–Mn2 pairs at 2.61 Å and all of the Fe–Mn1 pairs at 2.85 Å)", "energy_meV_per_magnetic_atom": 31}]}, "structure": {"cell": {"a": 2.818, "b": 3.322, "c": 5.691}, "sites": [["Mn", "1a", 0, 0, 0], ["Mn", "1d", 0.5, 0.5, 0.2453], ["Fe", "1a", 0, 0, 0.4991], ["Zn", "1d", 0.5, 0.5, 0.7333]], "relaxed_in": "r²SCAN", "starting_structure": "a calculated one from the Alexandria database"}, "ground_state": {"method": "r²SCAN", "program": "dft", "energy_above_hull_meV_per_atom": 69}, "notes_on_the_results": {"notes": ["By their coarse meshes of k-points, the list's energies can be several meV off.", "Spins are opposed in all of the Mn1–Mn2 pairs at 2.59 Å and in none of the Fe–Mn2 pairs at 2.61 Å. The spins form (001) layers 1.4 to 2.9 Å apart, three up and three down.", "This is the lowest state found from 32 collinear starts. The list's distances and energies, per Mn or Fe atom, are from rougher runs with fewer k-points, on one structure close to the final one. With the two compared states relaxed and with the full k-points, this state lies 104 meV per Mn or Fe atom below parallel spins. The list leaves out further states, from +0.1 up."]}}